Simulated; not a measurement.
{"step": "Rh(CH2CHCH2)3* → Rh(CH2CHCH2)2* + CH2CHCH2*", "covered_by": "CO*, 12 in the cell, or 7.6 a nm²", "face": "Rh(111)", "about": "Part of a network of reactions for the thermal atomic layer deposition of Rh on itself. The slab was cut from the crystal at rev-vdW-DF2's lattice (a = 3.811 Å), and is 6.6 Å thick, with its lowest 50% of atoms held. In rev-vdW-DF2's tests of this slab with Cl, CO and an adatom, a finer k-mesh than the energies' moved an energy of adsorption by up to 0.01 eV (0.6%), a wider cell (where the site was the same) by 0.04 eV (2.1%), and more held layers by 0.06 eV (3.0%), where the percentages are of those energies' mean size. The clean slab has no moment in rev-vdW-DF2, but r²SCAN+rVV10 has a magnetic state that is 3 meV an atom lower, which isn't used.", "method": "Plane-wave PAW DFT in our DFT code. rev-vdW-DF2 made the structures and vibrations, from starts that learned potentials proposed, and r²SCAN+rVV10, optB88-vdW and RPBE are single points on those structures. optB88-vdW is close kin to rev-vdW-DF2, so their agreement shows little. RPBE has no dispersion, so it binds large fragments too weakly, to the slab and to each other. A star marks what is adsorbed. Energies are electronic, with no zero-point energy unless they say so. PET-MAD ran with D3 dispersion. The slab is Rh100, with its lowest 50 atoms held, in a cell of 1.57 nm² by 27.5 Å, with a dipole correction. Its k-mesh is 2×2 shifted for structures and 3×3 for energies, which are extrapolated from a Gaussian smearing of 0.2 eV. Each energy had a search for lower electronic states. rev-vdW-DF2's also tested for a magnet, and the other methods have spin only where it found one. In a bond or a structure the slab's atoms are marked (s) and the layer's (l), and z is from the slab's highest atom under the layer alone. Atoms count as bonded within 1.22 times the sum of their covalent radii plus 0.1 Å, and hollows of different stacking aren't told apart. Wavenumbers are with the slab held still, so by the reduced mass the stretch of a bond to one of its atoms is too low, by up to about half where that atom is much the lighter. The layer is held still too, so the stretch of a heavy atom's bond to one of its light atoms can be several times too low. The layer's copies are spectators, and whatever the equation names is added to them. Every structure has that same count, which stay whole on the slab but are arranged anew, and its energy is taken against the layer alone, as its own search arranged it, which needn't be the lowest way. What is added can squeeze the spectators into the rest of a small cell, which can cost more than on a wide face at this coverage. Only a metal atom that is added, bare or in a complex, may bond to spectators, and not if one of its ligands is their like. Any other bond to one counts as another species, and so as another step. Whether such a layer would form, or last at a process's temperature, isn't tested here. Each reactant and product is at its lowest found, in a cell of its own with the whole layer. But Rh(CH2CHCH2)3* was sought by landing the free molecule, so a lower form may lie behind a barrier. A path may pass through such a form, and the values still count from the given one.", "the_layer_alone_in_rev-vdW-DF2": {"copies_by_their_bonds": {"C to 3 Rh": 9, "C to 1 Rh": 3}}, "search": "The learned potential PET-MAD began 32 scans, tried tops in 96 further arrangements of the spectators, and refined the lowest. A further search put DFT's top on the clean face among the spectators. DFT tried only the lowest few paths, and a lower one may exist. Moves between sites, of the spectators too, are taken to be faster than the step.", "known_errors": ["Against 15 barriers of small molecules on Ru, Rh, Ir and NiAl, derived from measurements (three are those of functionals that match molecular beams, one of them RPBE), the mean absolute error was 0.41 eV (46% of the mean size) in rev-vdW-DF2, 0.50 (55%) in r²SCAN+rVV10, 0.35 (39%) in optB88-vdW and 0.16 (18%) in RPBE. On average rev-vdW-DF2 put the 7 from the gas 0.56 eV (77%) too low, the 5 splittings on the surface 0.29 eV (31%) too low and the 3 recombinations 0.28 eV (22%) too high. In rev-vdW-DF2, 29 differences between them of over 0.2 eV (0.87 on average) were 58% off, and 86% had the right sign. So rev-vdW-DF2 missed our pass mark (0.2 eV and 25%, with differences under 50% off and 85% right in sign). RPBE met it. Trends between faces are barely tested. No measured case had a halogen, a precursor or a large ligand, or was on Mo or a silicide.", "In all 26 whole reactions that were checked against tabulated enthalpies (of metal halides, carbonyls and RuO₄), all four methods put the way from the gaseous precursor to the film too far uphill, by a mean 1.6 to 1.9 eV a molecule (47% to 57% of the mean size). Their spread doesn't show this error, and how it's shared among the steps is unknown.", "That check is of clean faces. Among spectators only two values were checked, water's binding among O on Ru and CO's barrier to burning among O on Rh (with 0.44 of a layer, against the measured 0.5), and the mean absolute error was 0.18 eV (20% of the mean size) in rev-vdW-DF2, 0.33 (37%) in r²SCAN+rVV10, 0.18 (21%) in optB88-vdW and 0.27 (30%) in RPBE. These are too few for a pass.", "A lower arrangement may exist. A fragment that is no step's reactant has seldom had such a start.", "Of 161 random states and tops on covered faces, a search twice as long from another seed found one lower by over 0.1 eV for 29 (18%), by 1.12 eV at most, and only a higher one for 25. It found one for 1 of the 2 that had none.", "In 14 random cases with no spin in the narrower cells, VASP's r²SCAN+rVV10 gave the saddles' heights over their two ends within 0.008 eV of this program's on average (1.0% of their mean size), and 0.04 eV at worst."], "outcome": "On the lowest proposed path DFT couldn't converge this step's saddle, so the barrier is only an estimate, which may be too high or too low. The top is no stationary point: DFT relaxed it with its reacting coordinates held where PET-MAD's path was highest, and with springs on any other bond within the adsorbate that was about to part. ", "top_above_the_reactants_eV": {"clean": {"rev-vdW-DF2": 0.0, "r²SCAN+rVV10": -0.05, "optB88-vdW": 0.02, "RPBE": -0.05}}, "top_above_the_free_molecule_eV": {"clean": {"rev-vdW-DF2": -2.86, "r²SCAN+rVV10": -3.44, "optB88-vdW": -2.82, "RPBE": -0.27}}, "in_rev-vdW-DF2": {"apart": {"Rh(CH2CHCH2)3*": "C to 1 Rh (×2)"}, "at_the_top": {"bonds_to_the_slab_Å": {"C2–Rh(s)": [2.19], "C5–Rh(s)": [2.25], "C7–Rh(s)": [2.13]}, "own_bonds_Å": {"Rh1–C2": 2.52, "C2–C5": 1.42, "C5–C7": 1.46, "Rh1–C10": 2.09, "Rh1–C13": 2.13, "C10–C13": 1.43, "Rh1–C15": 2.22, "C13–C15": 1.4, "Rh1–C18": 2.19, "Rh1–C21": 2.14, "C18–C21": 1.4, "Rh1–C23": 2.11, "C21–C23": 1.43}, "bader_charge_e": 0.73, "bader_charges_e": {"Rh1": 0.54, "C2": -0.21, "C5": -0.07, "C7": -0.1, "C10": -0.06, "C13": -0.05, "C15": -0.08, "C18": -0.14, "C21": -0.03, "C23": -0.07}, "work_function_eV": {"the_layer_alone": 6.87, "with_it": 4.79}, "wavenumbers_cm-1": "5 33 52 60 79 93 117 135 150 154 182 205 321 330 337 377 385 398 406 428 438 487 512 557 666 727 752 764 788 802 863 900 904 907 920 924 949 963 969 980 980 986 999 1011 1020 1160 1174 1179 1182 1221 1223 1341 1363 1379 1406 1423 1446 1452 1475 1488 2800 2971 2993 3010 3021 3041 3042 3059 3075 3080 3095 3104 3116 3118 3130", "to_the_nearest_spectators_Å": ["H4–O(l) 2.32", "H6–O(l) 2.58", "H19–O(l) 2.68"]}}, "notes": ["Rh(CH2CHCH2)3* is bound differently on the clean face (Rh to 3 Rh; C to 1 Rh (×3); C to 2 Rh; H to 1 Rh), so the two faces' values are of unlike states.", "The two faces' tops are bound in unlike ways, so their difference includes a change of path.", "Where a top lies below the reactants or the products, the barrier is only the rise to the higher of those.", "In RPBE the reactant lies above the free molecule at this structure, so barriers and rates from that state mean little there."], "doubts": ["The barrier to getting through the layer from the gas has no estimate here, and may be what limits this step.", "Some of these results are doubtful; see the notes after them."], "notes_on_the_results": {"doubts": ["On PET-MAD 8 of 64 starts of Rh(CH2CHCH2)3* on the clean face broke up, so it may split as it lands. Its state is only the lowest that stayed whole."]}, "run_times": ["a search for a fragment's layers with the learned potential PET-MAD (162 atoms): 3,281 s on 16 vCPUs (AMD EPYC).", "anneals by molecular dynamics, and relaxations with a learned potential, and not DFT (124 atoms): 139 s on one shared H100.", "relaxations with a learned potential, and not DFT (124 atoms): 2 s on one shared H100.", "rev-vdW-DF2 relaxation of a slab in our DFT code, 4 runs (124 atoms): 182 to 451 s each on 16 vCPUs (AMD EPYC, Intel Xeon).", "rev-vdW-DF2 single point on a slab in our DFT code, with a search for lower electronic states, 4 runs (124 to 149 atoms): 228 to 4,324 s each on 16 vCPUs (Intel Xeon).", "a search for a fragment's poses with the learned potential PET-MAD (125 atoms): 641 s on 16 vCPUs (AMD EPYC).", "a search for a step's saddles with the learned potential PET-MAD, 3 runs (125 to 149 atoms): 2,439 to 4,132 s each on 16 vCPUs (AMD EPYC, Intel Xeon).", "a search for a fragment's poses among spectators with the learned potential PET-MAD (149 atoms): 872 s on 16 vCPUs (Intel Xeon).", "rev-vdW-DF2 search for a saddle and its ends in our DFT code, with the learned potential PET-MAD choosing the steps (149 atoms): 10,254 s on 16 vCPUs (Intel Xeon).", "r²SCAN+rVV10 single point on a slab in our DFT code, with a search for lower electronic states, 2 runs (124 to 149 atoms): 538 to 824 s each on 16 vCPUs (AMD EPYC, Intel Xeon).", "optB88-vdW single point on a slab in our DFT code, with a search for lower electronic states, 2 runs (124 to 149 atoms): 193 to 210 s each on 16 vCPUs (AMD EPYC).", "RPBE single point on a slab in our DFT code, with a search for lower electronic states, 2 runs (124 to 149 atoms): 138 to 155 s each on 16 vCPUs (AMD EPYC, Intel Xeon).", "rev-vdW-DF2 force constants of an adsorbate by finite differences in our DFT code, 5 runs (149 atoms): 1,216 to 3,747 s each on 16 vCPUs (AMD EPYC, Intel Xeon)."]}